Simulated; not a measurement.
{"formula": "ScCuZnIn", "space_group": "F-43m", "property": "plasma frequency and Fermi velocity", "method": {"name": "r²SCAN", "program": "The DFT code and BoltzTraP2 26.3.1", "known_error": "In our tests on 28 metals, its plasma frequencies missed the measured ones by 13% in the median and were mostly too high, most of all in the magnets Fe and FeSn, at 1.7 and 2.6 times the measured."}, "notes": ["BoltzTraP2 interpolated the bands from 256 irreducible k-points. The sums over the Fermi surface are at 300 K, without spin–orbit coupling. The plasma frequency is Drude's, unscreened. All electrons are taken to have one mean free path λ, which isn't calculated. Correlations that make electrons heavier are left out."], "structure": {"cell": {"a": 6.463}, "sites": [["Sc", "4a", 0, 0, 0], ["Cu", "4c", 0.25, 0.25, 0.25], ["Zn", "4d", 0.75, 0.75, 0.75], ["In", "4b", 0.5, 0.5, 0.5]], "relaxed_in": "r²SCAN", "starting_structure": "a calculated one from the Open Quantum Materials Database"}, "values": {"plasma_frequency_eV": 5.61, "rms_fermi_velocity_1e5_m_per_s": 8.31, "resistivity_times_mean_free_path_1e-16_ohm_m2": 13.0}, "ground_state": {"method": "r²SCAN", "program": "dft", "energy_above_hull_meV_per_atom": 65, "magnetic_order": "none"}, "notes_on_the_results": {"notes": ["On their own k-mesh, these sums have 0.29 states per eV and atom at the Fermi level."]}, "run_times": {"this_property": ["r²SCAN single point with band energies, 5 runs (4 atoms, 9×9×9 k-mesh): from 9 s (bands at 47 k-points) to 20 s (bands at 320 k-points) on 4 vCPUs (AMD EPYC), summing to 66 s.", "BoltzTraP2, band interpolation and Boltzmann transport, 3 runs (4 atoms): from 6 s (1 band, 47 irreducible k-points) to 7 s (2 bands, 256 irreducible k-points) on 4 vCPUs (AMD EPYC), summing to 19 s.", "Together these used 5.7 vCPU-minutes."]}}